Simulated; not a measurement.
{"formula": "K3TlCo2F9", "space_group": "P-3m1", "property": "refractive index and optical absorption", "method": {"name": "r²SCAN+U by independent particles, moved to HSE06's gap, without excitons, local fields, phonons or spin–orbit coupling", "program": "dft", "known_error": "We have no test on magnets, and in our tests on 54 other crystals with direct gaps over 1.2 eV, it missed the refractive index measured below the gap by 3% on average."}, "notes": ["HSE06 can hold up moments and open a false gap in a compound that is really a metal, as many with one d electron or a mixed valence are.", "The onsets share the error of HSE06's gap. In our tests on 44 magnetic insulators of 3d metals, HSE06 missed the measured gap, mostly an edge of absorption, by 0.7 eV on average, and was usually too wide.", "The remaining notes are on the crystal's structure and ground state.", "In our tests on five chlorides and bromides, the gap in r²SCAN with a U was up to 1.5 eV too narrow. We have tested no fluoride, whose gap may be several eV too narrow.", "r²SCAN+U can choose the wrong magnetic order, or give one to a crystal that really has none."], "caution": "Some of these results are doubtful; see the notes after them.", "values": {"refractive_index_at_long_wavelengths": 1.71, "electronic_permittivity": 2.93, "refractive_index_at_589_nm": 1.77, "refractive_index_at_589_nm_by_polarisation": {"across c": 1.79, "along c": 1.72}, "birefringence_at_long_wavelengths": 0.072, "birefringence_at_589_nm": 0.064, "abbe_number": null, "onset_of_direct_absorption_at_1_per_μm_eV": 1.32, "onset_above_band_gap_eV": 0.34, "onset_of_direct_absorption_at_10_per_μm_eV": 2.95, "direct_absorption_at_589_nm_per_μm": 0.54, "efficiency_of_an_ideal_solar_cell_0.5_μm_thick_by_direct_absorption_percent": 17.1}, "structure": {"cell": {"a": 5.903, "c": 7.696}, "sites": [["K", "1a", 0, 0, 0], ["K", "2d", "1/3", "2/3", 0.2919], ["Tl", "1b", 0, 0, 0.5], ["Co", "2d", "1/3", "2/3", 0.8494], ["F", "3e", 0.5, 0, 0], ["F", "6i", 0.1732, 0.8268, 0.7018]], "relaxed_in": "r²SCAN+U (U = 2.3 eV on Co)", "starting_structure": "a calculated one from the Alexandria database"}, "ground_state": {"method": "r²SCAN+U", "program": "dft", "energy_above_hull_meV_per_atom": 81, "magnetic_order": "antiferromagnetic", "kind_of_order_is_decided_in_this_method": false}, "notes_on_the_results": {"notes": ["Every transition is moved up by 0.79 eV, which makes the least direct gap 1.31 eV, as in HSE06. The band gap in HSE06 is 0.98 eV, and without phonons nothing is absorbed between the two.", "The transition across r²SCAN+U's least direct gap is weak: its Kane energy 2|p|²/m is 0.11 eV, as a mean over polarisations (0.00 across c and 0.32 along c). The first transition at that point whose mean Kane energy is 1 eV or more lies 1.19 eV higher.", "Some polarisation reaches 1 per μm at 1.31 eV, and at 1.51 eV all of them do, a spread of 0.20 eV. By axis, it is first reached at 1.51 eV across c and 1.31 eV along c.", "Up to 8 eV, the mean ε₂, smoothed by 0.1 eV, has peaks of 0.57 at 1.5 eV, 2.7 at 3.4 eV, 2.1 at 5.4 eV and 0.90 at 6.9 eV.", "Light of 589 nm lies above the direct gap, so the index there is the real part of a complex one, which we haven't tested and which can change fast with the wavelength. The mean index rises by 0.3529 from 656 to 486 nm, for an Abbe number of 2.2, which doesn't count, since the crystal absorbs at or near those wavelengths.", "Sunlight (AM1.5G) offers 49.2 mA/cm² above the band gap of 0.98 eV, of which a film 500 nm thick on a mirror, with no reflection at its front, absorbs 27.4 by direct transitions. With only the radiative loss of a perfect absorber with that gap, a film's efficiency would be 17.1%. With so indirect a gap a real film also absorbs with a phonon's help, as silicon does, and could be far more efficient. That is as uncertain as the absorption near the edge.", "The shift exceeds the gap that it corrects, so the strength of the absorption near the edge is uncertain. Where that absorption is strong, the index is uncertain too, even at long wavelengths. In a magnet one shift for all transitions is crude, and those within an ion's own shell, which colour many such crystals, are missing. If p, d or f levels of Tl form a band edge, spin–orbit coupling mixes them, which can brighten a weak or forbidden transition, though not one that parity forbids, and can shrink the spread between polarisations.", "The remaining notes are on the crystal's structure and ground state.", "The magnetic order is undecided, since a last start reached a state below the one that is given, and no other orders were tried there.", "Relaxed from bonds that are long and short in turn from ion to ion, which the starting structure's symmetry forbids, the crystal reaches a state with opposed spins that lies 28 meV per Co below the state that is given. That shifts atoms by up to 0.50 Å, and the gain includes any tilts or other moves that come with it. So it would distort, and the values are the undistorted crystal's.", "The ground state's band edges weren't searched for again with spin–orbit coupling, so its gap with that may be too wide."]}, "run_times": {"this_property": ["HSE06 single point with band energies, 2 runs (30 atoms, 36 k-points, bands at 3 k-points, spin-polarised): 55 to 63 s each on 32 vCPUs (AMD EPYC).", "PBEsol+U single point, 2 runs (30 atoms, 9 k-points, spin-polarised): 5 to 7 s each on 4 vCPUs (AMD EPYC).", "PBEsol+U search for the lowest filling of the orbitals (30 atoms, 9 k-points, spin-polarised, light settings): 4.8 min on 4 vCPUs (AMD EPYC).", "r²SCAN+U single point with independent-particle optics (30 atoms, 243 k-points, 253 bands, k·p interpolation between the k-points, spin-polarised): 4.4 min on 16 vCPUs (Intel Xeon).", "r²SCAN+U single point with independent-particle optics (30 atoms, 243 k-points, 1 k-point for the optics, 60 empty bands, spin-polarised): 78 s on 16 vCPUs (Intel Xeon).", "Together these used 2.9 vCPU-hours."]}}